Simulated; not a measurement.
{"formula": "Ca3Y3Pt4", "space_group": "Amm2", "property": "relaxed structure and formation energy", "method": {"name": "r²SCAN", "program": "our DFT code", "known_error": "On alloys and other crystals with few anions or none in our tests, it missed measured formation enthalpies by 0.05 eV per atom and volumes by 1.5% on average. Its competing phases and elements may have used any of our builds. Put on one zero, their energies agreed within 0.13 meV per atom in nine of ten, but about one magnetic run in fifty ended in another state."}, "notes": ["A learned potential took the relaxation's first steps, and DFT finished it. No distortion of lower symmetry was looked for, except any that an order of spins or orbitals brings, so the crystal may be unstable against one.", "The values with spin–orbit coupling rest on a further run, with no atom moved. All the others leave it out. In our tests on six compounds, our DFT code and VASP differed by 0.01 eV per atom on average in the coupling's effect on the formation energy.", "The hull is built from a list of measured and predicted phases of these elements, in the same method. Most of those were relaxed by a learned potential and then loosely by DFT, which in a few left the potential's cell as it was.", "In our tests the cohesive energies of 22 transition metals missed by 0.4 eV per atom on average, and a compound carries its elements' errors in proportion.", "The states at the Fermi level are averaged over about 0.1 eV.", "A label such as Ca1 counts that element's sites, in the structure's order.", "The formation energy is relative to fcc Ca, hcp Y (ferromagnetic in r²SCAN, unlike the real metal; the moments lower that metal by about 40 meV per Y atom) and fcc Pt.", "Our list of phases has no other structure of this formula, so none was compared."], "values": {"formation_energy_eV_per_atom": -1.019, "energy_above_hull_meV_per_atom": 54, "cohesive_energy_eV_per_atom": 5.15, "band_gap_eV": 0.0, "states_at_fermi_level_per_eV_per_atom": 0.64, "unenhanced_sommerfeld_coefficient_mJ_per_K2_per_mol_of_atoms": 1.51, "density_g_per_cm3": 8.08, "volume_Å3_per_atom": 24.0, "magnetic_order": "none", "formation_energy_with_spin_orbit_eV_per_atom": -0.987, "band_gap_with_spin_orbit_eV": 0.0, "states_at_fermi_level_with_spin_orbit_per_eV_per_atom": 0.54, "dimensions_of_bonding": 3, "is_polar": true, "nearest_neighbours_Å": {"Y–Pt": 2.96, "Ca–Pt": 2.98, "Pt–Pt": 2.98}, "neighbours": {"Ca1": "6 Pt (4 at 3.10 and 2 at 3.13 Å), 4 Ca at 3.49 Å and 1 Y at 3.49 Å", "Ca2": "4 Pt at 2.98 to 3.09 Å, 2 Ca at 3.49 Å and 6 Y (4 at 3.56 and 2 at 3.57 Å)", "Y1": "6 Pt (4 at 2.99 and 2 at 3.00 Å) and 5 Ca (1 at 3.49 and 4 at 3.56 Å)", "Y2": "6 Pt (2 at 2.96, 2 at 2.97 and 2 at 3.05 Å), 1 Y at 3.44 Å and 4 Ca (2 at 3.56 and 2 at 3.57 Å)", "Pt1 and Pt3": "4 Y at 2.96 to 2.99 Å, 1 Pt at 2.98 to 3.06 Å and 4 Ca at 2.98 to 3.13 Å", "Pt2": "1 Pt at 2.98 Å, 6 Y (2 at 3.00 and 4 at 3.05 Å) and 2 Ca at 3.02 Å"}, "lowest_mixture_of_other_formulas": [{"formula": "YPt", "space_group": "Pnma", "share_of_atoms": 0.5, "formation_energy_eV_per_atom": -1.351, "structure_is_from": "the Materials Project"}, {"formula": "Ca5Pt2", "space_group": "C2/c", "share_of_atoms": 0.42, "formation_energy_eV_per_atom": -0.738, "structure_is_from": "the Materials Project"}, {"formula": "Y5Pt3", "space_group": "P4/ncc", "share_of_atoms": 0.08, "formation_energy_eV_per_atom": -1.088, "structure_is_from": "Alexandria"}], "energy_above_that_mixture_meV_per_atom": 54}, "structure": {"cell": {"a": 3.938, "b": 10.919, "c": 11.162}, "sites": [["Ca", "2a", 0, 0, 0], ["Ca", "4e", 0.5, 0.2459, 0.0925], ["Y", "2a", 0, 0, 0.6874], ["Y", "4d", 0, 0.1574, 0.3446], ["Pt", "2b", 0.5, 0, 0.2181], ["Pt", "2b", 0.5, 0, 0.4849], ["Pt", "4e", 0.5, 0.1402, 0.8353]], "relaxed_in": "r²SCAN", "before_relaxation": {"source": "a calculated one from the Alexandria database", "space_group": "Amm2", "cell": {"a": 3.945, "b": 10.99, "c": 11.223}, "sites": [["Ca", "2a", 0, 0, 0], ["Ca", "4e", 0.5, 0.2464, 0.0918], ["Y", "2a", 0, 0, 0.6868], ["Y", "4d", 0, 0.1574, 0.3438], ["Pt", "2b", 0.5, 0, 0.2165], ["Pt", "2b", 0.5, 0, 0.4841], ["Pt", "4e", 0.5, 0.1402, 0.835]]}}, "notes_on_the_results": {"notes": ["No lower state came from starting with parallel or opposed spins."]}, "run_times": {"relaxation_and_ground_state": ["The learned potential PET-MAD, first guess at the structure, which DFT may not use (10 atoms): 11 s on 4 vCPUs (AMD EPYC).", "Our DFT code, r²SCAN single point, 10 runs (10 atoms): from 18 s (180 k-points, light settings) to 49 s (400 k-points) on 4 vCPUs, summing to 5.3 min.", "Our DFT code, r²SCAN single point, 4 runs (spin-polarised, light settings): from 19 s (10 atoms, 168 k-points) to 42 s (20 atoms, 90 k-points) on 16 vCPUs (AMD EPYC), summing to 2.0 min.", "Our DFT code, r²SCAN relaxation, 2 runs (10 atoms): 16 s (160 k-points, 5 steps) and 25 s (400 k-points, 4 steps) on 16 vCPUs (AMD EPYC).", "Our DFT code, r²SCAN single point with band energies (10 atoms, 180 k-points, bands at 172 k-points): 16 s on 16 vCPUs (AMD EPYC).", "Our DFT code, r²SCAN single point with density of states (10 atoms, 96 k-points, 768-point k-mesh for the density of states): 18 s on 16 vCPUs (AMD EPYC).", "Our DFT code, r²SCAN+SOC single point with density of states (10 atoms, 96 k-points, 768-point k-mesh for the density of states): 58 s on 16 vCPUs (AMD EPYC).", "Together these used 89 vCPU-minutes."]}}